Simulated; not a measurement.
{"formula": "C20H14Te2", "space_group": "C2/c", "property": "Bader charges", "method": {"name": "r²SCAN+rVV10, with Bader's analysis of the density", "program": "our DFT code", "known_error": "In our tests on over 100 crystals, our DFT code's and VASP's mean charges of an element differed by 0.01 e in the median, and by about 0.3 e at most, in perchlorates, where our DFT code's match a calculation with all the electrons."}, "notes": ["Sites are numbered by element in the order of the structure's list, and are given only where an element's atoms differ by 0.05 e or more.", "A Bader charge is not an oxidation state: in a salt it's usually smaller, and in an alloy it also counts how the atoms share the space.", "Our own script averages the atoms' charges, and gives any maximum of the density on a bond between two like atoms of a non-metal or metalloid to those atoms.", "The values leave out spin–orbit coupling.", "The remaining notes are on the crystal's structure and ground state.", "In a crystal of molecules, the gap in r²SCAN+rVV10 was typically 35 to 45% narrower than by G₀W₀ in our tests."], "structure": {"cell": {"a": 15.983, "b": 7.745, "c": 14.171, "beta": 115.74}, "sites": [["C", "8f", 0.0265, 0.228, 0.4019], ["C", "8f", 0.0563, 0.3964, 0.4242], ["C", "8f", 0.0796, 0.0907, 0.4644], ["C", "8f", 0.1417, 0.4354, 0.5124], ["C", "8f", 0.1616, 0.1236, 0.5502], ["C", "8f", 0.1773, 0.3956, 0.0407], ["C", "8f", 0.1944, 0.2946, 0.5767], ["C", "8f", 0.1905, 0.0043, 0.308], ["C", "8f", 0.222, 0.1704, 0.3336], ["C", "8f", 0.2411, 0.1337, 0.8719], ["H", "8f", 0.0385, 0.2003, 0.1652], ["H", "8f", 0.0544, 0.0404, 0.9437], ["H", "8f", 0.1389, 0.2885, 0.9919], ["H", "8f", 0.1264, 0.0223, 0.7391], ["H", "8f", 0.1834, 0.279, 0.2861], ["H", "8f", 0.203, 0.0193, 0.5996], ["H", "8f", 0.2151, 0.2645, 0.8518], ["Te", "8f", 0.0318, 0.4075, 0.6752]], "relaxed_in": "r²SCAN+rVV10", "starting_structure": "a measured one from the Crystallography Open Database"}, "values": {"mean_charges_e": {"C": -0.06, "H": 0.05, "Te": 0.26}, "charges_of_unlike_sites_e": {"C1": -0.02, "C2": -0.34, "C3": -0.03, "C4": -0.02, "C5": -0.03, "C6": -0.04, "C7": -0.02, "C8": -0.04, "C9": -0.04, "C10": -0.04}, "mean_basin_volumes_Å3": {"C": 11.1, "H": 6.7, "Te": 38.5}}, "ground_state": {"method": "r²SCAN+rVV10", "program": "our DFT code", "energy_above_hull_meV_per_atom": 186, "magnetic_order": "none"}, "notes_on_the_results": {"notes": ["The remaining notes are on the crystal's structure and ground state.", "Its volume ends 6% smaller than in the measured structure from which it began. The calculation leaves out thermal and zero-point expansion."]}, "run_times": {"this_property": ["Our DFT code, r²SCAN+rVV10 single point with Bader charges (72 atoms, 64 k-points): 43 s on 16 vCPUs (Intel Xeon)."]}}